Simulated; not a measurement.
{"material": "amorphous Al₂O₃ on InP", "family": "amorphous insulators on silicon, germanium and other cubic channels", "design": {"channel": "InP", "host": "Al", "guest": null, "share": 0.4, "nitrogen": 0}, "what": "one periodic stack of amorphous Al₂O₃ and InP(001), with two interfaces", "formula": "Al68In48O114P40", "method": "A stack is periodic, with two abrupt interfaces on InP(001), and has no native oxide, interlayer, hydrogen or fixed charge. Both of the channel's faces end in In. The insulator has just enough extra anions to take the electrons of the faces' cut bonds. The insulator was melted and quenched between the faces by the learned potential PET-MAD, with every mass set to 25 u, under restraints that keep the channel whole, its back bonds free of anions, the anions apart and the film unpolarised. Then r²SCAN relaxed it for up to about eight steps at one k-point, with the channel's inner planes held, and lined up the two sides by the potentials at their atoms. The insulator's edges are medians over 6 cells of the glass alone, which PET-MAD quenched and r²SCAN relaxed. They are from PBE0 with 1/ε∞ of exact exchange, in one snapshot of PET-MAD's zero-point and 300 K vibrations. The channel's edges are HSE06's at r²SCAN's lattice, with the valence edge raised as spin–orbit coupling raises r²SCAN's. The code is our DFT code, but for the channel's lattice and spin–orbit shift and the glass's ε∞, which are VASP's.", "check_against_measurements": {"summary": "This method failed its check, against internal photoemission from one group on 12 channels and photoemission from seven groups on silicon. Between channels, a change in the insulator's conduction edge over the channel's valence edge was 0.68 eV off (root mean square), where 0.5 was allowed and predicting no change gives 0.70. A change of insulator was 0.69 eV off for electrons, against 0.64, and 0.87 for holes, against 0.92. Without silica, both were about twice as far off as predicting no change. Against internal photoemission, the conduction edges of insulators other than silica lay 0.5 eV too low on silicon, on average, and 0.5 eV too high on germanium. Barriers for holes were 0.7 eV too high on average, and Al₂O₃'s and HfO₂'s on silicon 0.9 to 2.3 eV too high. Nine of the alloy channels weren't compared, SiGe among them. The channel's gap, which the barrier for electrons subtracts, is unchecked, as are the density, the permittivity and the bonds.", "properties": {}}, "caveats": ["The potential feels no long-range field, and it sets where the ions near the interface end up, and so the interface's dipole. Melting eight pairs again in r²SCAN moved their mean barriers by up to 0.7 eV, and the standard errors leave that out.", "A stack has a gap if r²SCAN gives it over 0.3 eV at its one k-point. The others are averaged in, and the mean is unsound if they are the majority.", "By our own rule, a cell is partly crystallised if its cations' strongest Bragg peak is over half a perfect crystal's. Glassy ones have 0.15 to 0.4 of it, and some lie between.", "The hybrid's gaps of these glasses can miss those of real films by about 2 eV either way. Silica's is 9.9 eV against a measured 8.9 (Afanas'ev and Stesmans, 2000)."], "against_photoemission": "In this design's mean, the insulator's conduction edge over the channel's valence edge is 0.21 eV above one group's measured value, and the barrier for holes is 0.99 eV above what follows from that group's gap of the insulator.", "this_stack": {"electron_barrier_ev": 3.417, "hole_barrier_ev": 2.504, "r2scan_gap_at_one_k_point_ev": 1.757}, "mean_of_all_stacks": {"electron_barrier_ev": 2.929, "hole_barrier_ev": 2.992, "percent_with_a_gap": 100.0}, "partly_crystallised": false, "strongest_bragg_peak_of_the_cations": 0.177, "mean_atom_of_the_channel_faces": {"bonds_to_insulator_anions": 2.438, "bonds_to_insulator_cations": 0.562, "bonds_along_the_face": 0.0, "share_with_under_four_bonds": 0.0}, "largest_force_left_ev_angstrom": 0.153, "quench_ps": 13.8, "structure_from_learned_potential": {"lattice_angstrom": [[11.81, 0.0, 0.0], [0.0, 11.81, 0.0], [0.0, 0.0, 33.268]], "sites_fractional": [["In", 0.986, 0.9746, 0.4328], ["In", 0.288, 0.2812, 0.4459], ["In", 0.0055, 0.5185, 0.4457], ["In", 0.2386, 0.7327, 0.4205], ["In", 0.5032, 0.0532, 0.4553], ["In", 0.763, 0.2679, 0.4406], ["In", 0.5275, 0.5266, 0.4451], ["In", 0.7666, 0.7676, 0.4432], ["P", 0.1318, 0.3794, 0.4042], ["P", 0.3886, 0.145, 0.3982], ["P", 0.1283, 0.8835, 0.3879], ["P", 0.3971, 0.6225, 0.3944], ["P", 0.6346, 0.3902, 0.3984], ["P", 0.8787, 0.129, 0.399], ["P", 0.6213, 0.8957, 0.4082], ["P", 0.8835, 0.6371, 0.3984], ["In", 0.0097, 0.2566, 0.3564], ["In", 0.2661, 0.0174, 0.3534], ["In", 0.9993, 0.7497, 0.3505], ["In", 0.2523, 0.4964, 0.3553], ["In", 0.5118, 0.264, 0.354], ["In", 0.7473, 0.0026, 0.3564], ["In", 0.5141, 0.7655, 0.3556], ["In", 0.7597, 0.5098, 0.3546], ["P", 0.125, 0.125, 0.3106], ["P", 0.375, 0.375, 0.3106], ["P", 0.125, 0.625, 0.3106], ["P", 0.375, 0.875, 0.3106], ["P", 0.625, 0.125, 0.3106], ["P", 0.875, 0.375, 0.3106], ["P", 0.625, 0.625, 0.3106], ["P", 0.875, 0.875, 0.3106], ["In", 0.0, 0.0, 0.2662], ["In", 0.25, 0.25, 0.2662], ["In", 0.0, 0.5, 0.2662], ["In", 0.25, 0.75, 0.2662], ["In", 0.5, 0.0, 0.2662], ["In", 0.75, 0.25, 0.2662], ["In", 0.5, 0.5, 0.2662], ["In", 0.75, 0.75, 0.2662], ["P", 0.125, 0.375, 0.2219], ["P", 0.375, 0.125, 0.2219], ["P", 0.125, 0.875, 0.2219], ["P", 0.375, 0.625, 0.2219], ["P", 0.625, 0.375, 0.2219], ["P", 0.875, 0.125, 0.2219], ["P", 0.625, 0.875, 0.2219], ["P", 0.875, 0.625, 0.2219], ["In", 0.0, 0.25, 0.1775], ["In", 0.25, 0.0, 0.1775], ["In", 0.0, 0.75, 0.1775], ["In", 0.25, 0.5, 0.1775], ["In", 0.5, 0.25, 0.1775], ["In", 0.75, 0.0, 0.1775], ["In", 0.5, 0.75, 0.1775], ["In", 0.75, 0.5, 0.1775], ["P", 0.125, 0.125, 0.1331], ["P", 0.375, 0.375, 0.1331], ["P", 0.125, 0.625, 0.1331], ["P", 0.375, 0.875, 0.1331], ["P", 0.625, 0.125, 0.1331], ["P", 0.875, 0.375, 0.1331], ["P", 0.625, 0.625, 0.1331], ["P", 0.875, 0.875, 0.1331], ["In", 0.9926, 0.0083, 0.0897], ["In", 0.2454, 0.2585, 0.0871], ["In", 0.0003, 0.5018, 0.0867], ["In", 0.2517, 0.7439, 0.0886], ["In", 0.4992, 0.0038, 0.0888], ["In", 0.7515, 0.2491, 0.0903], ["In", 0.501, 0.4944, 0.0879], ["In", 0.7495, 0.7509, 0.0899], ["P", 0.126, 0.3825, 0.0384], ["P", 0.3774, 0.1328, 0.0437], ["P", 0.1222, 0.8788, 0.05], ["P", 0.3663, 0.6083, 0.043], ["P", 0.6313, 0.3701, 0.0457], ["P", 0.8635, 0.1229, 0.0438], ["P", 0.6378, 0.886, 0.0442], ["P", 0.8676, 0.6289, 0.0428], ["In", 0.9762, 0.2612, 0.0026], ["In", 0.2522, 0.998, 0.0064], ["In", 0.9772, 0.7849, 0.0069], ["In", 0.2422, 0.5121, 0.9841], ["In", 0.5301, 0.2262, 0.0006], ["In", 0.7549, 0.9899, 0.9891], ["In", 0.4933, 0.7616, 0.015], ["In", 0.7474, 0.4954, 0.9985], ["Al", 0.3491, 0.5709, 0.6539], ["O", 0.6279, 0.5247, 0.9566], ["Al", 0.3818, 0.5396, 0.8719], ["Al", 0.7299, 0.0802, 0.7991], ["Al", 0.4131, 0.0627, 0.6997], ["O", 0.799, 0.4224, 0.8379], ["O", 0.8761, 0.3912, 0.461], ["O", 0.2633, 0.8016, 0.4778], ["Al", 0.1989, 0.9539, 0.7159], ["Al", 0.3432, 0.3903, 0.7295], ["Al", 0.3323, 0.0976, 0.5284], ["O", 0.1931, 0.6728, 0.7991], ["Al", 0.2268, 0.9391, 0.4892], ["Al", 0.9849, 0.6478, 0.5501], ["O", 0.0573, 0.4547, 0.6573], ["O", 0.3283, 0.035, 0.4752], ["O", 0.3, 0.6226, 0.5327], ["O", 0.5245, 0.7271, 0.6955], ["O", 0.0094, 0.1628, 0.9497], ["O", 0.8234, 0.2069, 0.9048], ["O", 0.6856, 0.9118, 0.6825], ["O", 0.9217, 0.291, 0.5346], ["O", 0.4761, 0.5713, 0.8307], ["Al", 0.4598, 0.4072, 0.5175], ["O", 0.784, 0.0013, 0.8397], ["O", 0.9143, 0.9308, 0.645], ["O", 0.6783, 0.6224, 0.8762], ["Al", 0.692, 0.3601, 0.57], ["Al", 0.6897, 0.0319, 0.7203], ["O", 0.2495, 0.9616, 0.5416], ["O", 0.2078, 0.0515, 0.863], ["O", 0.221, 0.6926, 0.954], ["O", 0.2396, 0.2697, 0.8806], ["Al", 0.959, 0.4578, 0.9339], ["Al", 0.203, 0.6811, 0.5024], ["O", 0.8631, 0.7949, 0.8809], ["O", 0.0658, 0.8699, 0.8325], ["Al", 0.5212, 0.2417, 0.8425], ["O", 0.3714, 0.1148, 0.6543], ["Al", 0.7586, 0.805, 0.7735], ["O", 0.2946, 0.1783, 0.5756], ["Al", 0.3868, 0.8097, 0.8675], ["Al", 0.3351, 0.5522, 0.5745], ["O", 0.8917, 0.8668, 0.4731], ["O", 0.1718, 0.202, 0.7955], ["O", 0.1385, 0.8898, 0.6736], ["Al", 0.339, 0.7859, 0.95], ["O", 0.7136, 0.7305, 0.947], ["Al", 0.0621, 0.0154, 0.8485], ["O", 0.491, 0.3142, 0.7371], ["O", 0.7417, 0.3577, 0.7452], ["O", 0.5844, 0.362, 0.8129], ["Al", 0.4836, 0.1765, 0.7645], ["Al", 0.7454, 0.2787, 0.8676], ["O", 0.748, 0.9878, 0.9241], ["O", 0.296, 0.7002, 0.6757], ["O", 0.0813, 0.9738, 0.486], ["O", 0.8884, 0.398, 0.9747], ["O", 0.9656, 0.2779, 0.7658], ["O", 0.2321, 0.4931, 0.8657], ["O", 0.9284, 0.9392, 0.9793], ["Al", 0.096, 0.6658, 0.9266], ["O", 0.0117, 0.0363, 0.7956], ["O", 0.1503, 0.6182, 0.4581], ["Al", 0.8563, 0.2536, 0.7333], ["Al", 0.1723, 0.392, 0.8991], ["O", 0.6456, 0.4853, 0.5988], ["O", 0.2464, 0.5298, 0.6168], ["O", 0.2194, 0.7824, 0.6033], ["Al", 0.5875, 0.6204, 0.6027], ["O", 0.2676, 0.2294, 0.5053], ["O", 0.565, 0.5303, 0.7548], ["O", 0.2025, 0.3204, 0.7186], ["O", 0.4777, 0.5468, 0.9106], ["O", 0.7791, 0.3304, 0.6181], ["O", 0.6844, 0.6357, 0.4705], ["O", 0.7134, 0.7238, 0.7295], ["O", 0.8953, 0.782, 0.7977], ["O", 0.3466, 0.4335, 0.7788], ["O", 0.7533, 0.1103, 0.6656], ["Al", 0.2809, 0.785, 0.7862], ["Al", 0.1924, 0.63, 0.8471], ["O", 0.4176, 0.3861, 0.4673], ["O", 0.333, 0.8849, 0.9099], ["O", 0.1761, 0.8718, 0.7591], ["Al", 0.3901, 0.7798, 0.7066], ["O", 0.654, 0.1345, 0.9701], ["O", 0.1669, 0.9924, 0.95], ["O", 0.7108, 0.9457, 0.7653], ["O", 0.7534, 0.4608, 0.5327], ["Al", 0.1183, 0.4561, 0.6071], ["O", 0.5252, 0.7666, 0.8787], ["O", 0.404, 0.7347, 0.7562], ["Al", 0.7354, 0.4595, 0.6424], ["Al", 0.8635, 0.1725, 0.5535], ["O", 0.9732, 0.7231, 0.9483], ["O", 0.7184, 0.2053, 0.5563], ["O", 0.8672, 0.5546, 0.9102], ["O", 0.4797, 0.3201, 0.9536], ["Al", 0.482, 0.4643, 0.7938], ["O", 0.7612, 0.922, 0.5958], ["Al", 0.2708, 0.1784, 0.6275], ["O", 0.1444, 0.0882, 0.7164], ["O", 0.0214, 0.3554, 0.9021], ["O", 0.6338, 0.4487, 0.6774], ["Al", 0.8316, 0.9442, 0.8829], ["Al", 0.5629, 0.6818, 0.7502], ["Al", 0.6626, 0.7642, 0.6824], ["O", 0.4548, 0.3456, 0.88], ["O", 0.4742, 0.724, 0.9554], ["O", 0.3123, 0.6793, 0.8747], ["O", 0.3507, 0.8621, 0.8223], ["O", 0.0661, 0.6714, 0.8734], ["Al", 0.8376, 0.7042, 0.9225], ["O", 0.6723, 0.7228, 0.6304], ["Al", 0.5812, 0.679, 0.842], ["O", 0.3585, 0.1302, 0.9276], ["O", 0.6461, 0.1667, 0.4734], ["O", 0.8349, 0.5615, 0.651], ["Al", 0.7569, 0.502, 0.8788], ["Al", 0.8437, 0.2135, 0.6436], ["O", 0.8711, 0.7386, 0.5596], ["O", 0.9768, 0.9925, 0.8954], ["Al", 0.7318, 0.3513, 0.7978], ["Al", 0.2117, 0.1883, 0.7448], ["Al", 0.3635, 0.2774, 0.9184], ["Al", 0.0224, 0.8914, 0.7773], ["Al", 0.6059, 0.4091, 0.7245], ["Al", 0.2483, 0.3065, 0.5503], ["Al", 0.6027, 0.1862, 0.524], ["O", 0.5631, 0.3233, 0.5396], ["O", 0.0958, 0.7447, 0.5323], ["O", 0.3958, 0.197, 0.8178], ["O", 0.4418, 0.6036, 0.6103], ["Al", 0.7686, 0.9743, 0.6464], ["O", 0.6848, 0.3871, 0.8999], ["O", 0.1319, 0.3773, 0.5648], ["Al", 0.1621, 0.8567, 0.5657], ["Al", 0.0189, 0.0128, 0.9461], ["O", 0.0339, 0.7115, 0.6625], ["Al", 0.9653, 0.9234, 0.5167], ["O", 0.9311, 0.2667, 0.6845], ["O", 0.5298, 0.5347, 0.5095], ["O", 0.3578, 0.4114, 0.5553], ["O", 0.3496, 0.9245, 0.7045], ["O", 0.3519, 0.1387, 0.7411], ["O", 0.0214, 0.5716, 0.5943], ["Al", 0.9694, 0.7656, 0.8444], ["Al", 0.0861, 0.3189, 0.681], ["O", 0.7797, 0.131, 0.7457], ["Al", 0.0201, 0.1857, 0.7999], ["O", 0.3542, 0.8637, 0.9949], ["Al", 0.5511, 0.4204, 0.9229], ["Al", 0.6951, 0.1263, 0.919], ["Al", 0.9932, 0.8551, 0.6813], ["O", 0.7792, 0.2224, 0.8191], ["Al", 0.9749, 0.5811, 0.6461], ["Al", 0.748, 0.7734, 0.5849], ["O", 0.903, 0.1305, 0.6038], ["Al", 0.5865, 0.6609, 0.9263], ["O", 0.2677, 0.3864, 0.9413], ["O", 0.5883, 0.1409, 0.7997], ["O", 0.8797, 0.0321, 0.5365], ["O", 0.0176, 0.1711, 0.8531], ["Al", 0.668, 0.5836, 0.5194], ["Al", 0.2591, 0.183, 0.8383], ["Al", 0.9716, 0.2124, 0.9004], ["O", 0.6212, 0.1862, 0.8788], ["O", 0.6334, 0.7309, 0.7967], ["O", 0.9557, 0.8783, 0.7297], ["O", 0.1581, 0.2608, 0.6399], ["O", 0.5472, 0.0808, 0.7211], ["Al", 0.2718, 0.0232, 0.9107], ["O", 0.092, 0.5218, 0.9408], ["O", 0.9681, 0.545, 0.5108], ["Al", 0.9119, 0.981, 0.5916], ["O", 0.4846, 0.097, 0.5224], ["Al", 0.8876, 0.4172, 0.5134], ["Al", 0.1774, 0.761, 0.6511], ["O", 0.028, 0.9195, 0.5678], ["O", 0.6456, 0.6867, 0.5579], ["O", 0.3749, 0.4728, 0.6889]]}, "structure_after_r2scan": {"lattice_angstrom": [[11.81, 0.0, 0.0], [0.0, 11.81, 0.0], [0.0, 0.0, 33.268]], "sites_fractional": [["In", 0.9772, 0.9597, 0.4336], ["In", 0.2762, 0.2669, 0.447], ["In", 0.9913, 0.5047, 0.4478], ["In", 0.2285, 0.7181, 0.4231], ["In", 0.49, 0.0363, 0.4564], ["In", 0.7523, 0.2516, 0.4425], ["In", 0.5168, 0.511, 0.4466], ["In", 0.7553, 0.7526, 0.4449], ["P", 0.1235, 0.3712, 0.405], ["P", 0.3824, 0.1356, 0.3993], ["P", 0.1252, 0.8741, 0.3895], ["P", 0.3908, 0.6142, 0.3958], ["P", 0.6294, 0.3803, 0.3996], ["P", 0.874, 0.1192, 0.4002], ["P", 0.6141, 0.8858, 0.4093], ["P", 0.8773, 0.6296, 0.3992], ["In", 0.0035, 0.2499, 0.3568], ["In", 0.2604, 0.0109, 0.3541], ["In", 0.9939, 0.7439, 0.3512], ["In", 0.2462, 0.4896, 0.3561], ["In", 0.5052, 0.257, 0.3549], ["In", 0.7414, 0.9959, 0.3571], ["In", 0.5073, 0.7584, 0.3564], ["In", 0.7533, 0.503, 0.3554], ["P", 0.125, 0.125, 0.3106], ["P", 0.375, 0.375, 0.3106], ["P", 0.125, 0.625, 0.3106], ["P", 0.375, 0.875, 0.3106], ["P", 0.625, 0.125, 0.3106], ["P", 0.875, 0.375, 0.3106], ["P", 0.625, 0.625, 0.3106], ["P", 0.875, 0.875, 0.3106], ["In", 0.0, 0.0, 0.2662], ["In", 0.25, 0.25, 0.2662], ["In", 0.0, 0.5, 0.2662], ["In", 0.25, 0.75, 0.2662], ["In", 0.5, 0.0, 0.2662], ["In", 0.75, 0.25, 0.2662], ["In", 0.5, 0.5, 0.2662], ["In", 0.75, 0.75, 0.2662], ["P", 0.125, 0.375, 0.2219], ["P", 0.375, 0.125, 0.2219], ["P", 0.125, 0.875, 0.2219], ["P", 0.375, 0.625, 0.2219], ["P", 0.625, 0.375, 0.2219], ["P", 0.875, 0.125, 0.2219], ["P", 0.625, 0.875, 0.2219], ["P", 0.875, 0.625, 0.2219], ["In", 0.0, 0.25, 0.1775], ["In", 0.25, 0.0, 0.1775], ["In", 0.0, 0.75, 0.1775], ["In", 0.25, 0.5, 0.1775], ["In", 0.5, 0.25, 0.1775], ["In", 0.75, 0.0, 0.1775], ["In", 0.5, 0.75, 0.1775], ["In", 0.75, 0.5, 0.1775], ["P", 0.125, 0.125, 0.1331], ["P", 0.375, 0.375, 0.1331], ["P", 0.125, 0.625, 0.1331], ["P", 0.375, 0.875, 0.1331], ["P", 0.625, 0.125, 0.1331], ["P", 0.875, 0.375, 0.1331], ["P", 0.625, 0.625, 0.1331], ["P", 0.875, 0.875, 0.1331], ["In", 0.999, 0.0023, 0.0886], ["In", 0.2455, 0.2562, 0.087], ["In", 0.0007, 0.4999, 0.087], ["In", 0.249, 0.7472, 0.0872], ["In", 0.4985, 0.0018, 0.0893], ["In", 0.7505, 0.2508, 0.0904], ["In", 0.4982, 0.4974, 0.0879], ["In", 0.7516, 0.7474, 0.0899], ["P", 0.122, 0.3779, 0.0381], ["P", 0.3782, 0.1307, 0.0446], ["P", 0.1329, 0.8865, 0.0453], ["P", 0.3611, 0.6059, 0.0418], ["P", 0.6357, 0.3799, 0.0465], ["P", 0.8632, 0.1208, 0.0455], ["P", 0.6306, 0.8773, 0.0454], ["P", 0.87, 0.6252, 0.0435], ["In", 0.9692, 0.2585, 0.0017], ["In", 0.2665, 0.0096, 0.9959], ["In", 0.9821, 0.7794, 0.0081], ["In", 0.2348, 0.5012, 0.9832], ["In", 0.5317, 0.2345, 0.0054], ["In", 0.7499, 0.9891, 0.9954], ["In", 0.485, 0.76, 0.0123], ["In", 0.7425, 0.5062, 0.9945], ["Al", 0.3289, 0.5478, 0.6562], ["O", 0.6078, 0.4808, 0.9564], ["Al", 0.3607, 0.5414, 0.8731], ["Al", 0.7095, 0.0586, 0.7993], ["Al", 0.3921, 0.0393, 0.7018], ["O", 0.7686, 0.4689, 0.8246], ["O", 0.864, 0.3774, 0.4621], ["O", 0.2494, 0.7819, 0.481], ["Al", 0.174, 0.9344, 0.7149], ["Al", 0.322, 0.3698, 0.7324], ["Al", 0.3185, 0.0782, 0.53], ["O", 0.1664, 0.6557, 0.7983], ["Al", 0.2139, 0.9203, 0.4911], ["Al", 0.971, 0.6232, 0.5539], ["O", 0.0367, 0.4315, 0.6613], ["O", 0.3157, 0.0151, 0.4765], ["O", 0.2837, 0.5994, 0.5347], ["O", 0.5015, 0.7046, 0.697], ["O", 0.9969, 0.1505, 0.9499], ["O", 0.8033, 0.1871, 0.9089], ["O", 0.6625, 0.8895, 0.6837], ["O", 0.9059, 0.2644, 0.5331], ["O", 0.4582, 0.5576, 0.8328], ["Al", 0.4448, 0.3902, 0.5187], ["O", 0.7652, 0.9955, 0.8429], ["O", 0.8909, 0.9044, 0.6457], ["O", 0.6458, 0.6126, 0.8824], ["Al", 0.6746, 0.3388, 0.5715], ["Al", 0.6711, 0.0116, 0.721], ["O", 0.2344, 0.9422, 0.5436], ["O", 0.181, 0.0378, 0.8631], ["O", 0.2152, 0.678, 0.9522], ["O", 0.2227, 0.2523, 0.8815], ["Al", 0.9449, 0.4466, 0.9312], ["Al", 0.1875, 0.6607, 0.5048], ["O", 0.8392, 0.7792, 0.8842], ["O", 0.0376, 0.8549, 0.8336], ["Al", 0.5022, 0.2177, 0.8432], ["O", 0.3471, 0.097, 0.6575], ["Al", 0.7377, 0.7822, 0.7729], ["O", 0.2775, 0.1588, 0.5775], ["Al", 0.3606, 0.8104, 0.8609], ["Al", 0.3146, 0.5284, 0.577], ["O", 0.8818, 0.8518, 0.4736], ["O", 0.1501, 0.1828, 0.796], ["O", 0.1119, 0.8672, 0.6739], ["Al", 0.3339, 0.773, 0.9455], ["O", 0.7114, 0.6717, 0.9575], ["Al", 0.0347, 0.0002, 0.8483], ["O", 0.4655, 0.2893, 0.7388], ["O", 0.7159, 0.338, 0.7469], ["O", 0.5588, 0.3436, 0.8148], ["Al", 0.4633, 0.1518, 0.7664], ["Al", 0.719, 0.2456, 0.8712], ["O", 0.7292, 0.9661, 0.9286], ["O", 0.2725, 0.6771, 0.6771], ["O", 0.0692, 0.9589, 0.4877], ["O", 0.8788, 0.3942, 0.9741], ["O", 0.9459, 0.2618, 0.7655], ["O", 0.2167, 0.4838, 0.8677], ["O", 0.9152, 0.9279, 0.9818], ["Al", 0.0854, 0.6529, 0.9266], ["O", 0.9863, 0.02, 0.7952], ["O", 0.1377, 0.6023, 0.4592], ["Al", 0.831, 0.2376, 0.7356], ["Al", 0.1575, 0.3775, 0.8997], ["O", 0.6269, 0.4625, 0.6001], ["O", 0.2284, 0.5015, 0.6194], ["O", 0.1988, 0.7608, 0.6052], ["Al", 0.5678, 0.5972, 0.6039], ["O", 0.2568, 0.2109, 0.5064], ["O", 0.5405, 0.5077, 0.7559], ["O", 0.1842, 0.2975, 0.7207], ["O", 0.4512, 0.52, 0.9128], ["O", 0.7592, 0.3058, 0.6197], ["O", 0.6765, 0.6194, 0.4727], ["O", 0.6921, 0.7003, 0.7297], ["O", 0.8701, 0.7644, 0.7997], ["O", 0.3247, 0.4146, 0.7818], ["O", 0.7333, 0.0852, 0.6681], ["Al", 0.2502, 0.7696, 0.7843], ["Al", 0.1694, 0.6166, 0.8464], ["O", 0.4041, 0.3726, 0.4682], ["O", 0.316, 0.8751, 0.9069], ["O", 0.1436, 0.852, 0.7574], ["Al", 0.3666, 0.7571, 0.7077], ["O", 0.6422, 0.1246, 0.9746], ["O", 0.1441, 0.9659, 0.949], ["O", 0.6917, 0.9249, 0.7667], ["O", 0.7403, 0.4383, 0.5344], ["Al", 0.1011, 0.4227, 0.6114], ["O", 0.4992, 0.7787, 0.8685], ["O", 0.3783, 0.7162, 0.7577], ["Al", 0.7132, 0.4336, 0.6445], ["Al", 0.8458, 0.1504, 0.5549], ["O", 0.9632, 0.7074, 0.95], ["O", 0.7017, 0.185, 0.5576], ["O", 0.8498, 0.5397, 0.9068], ["O", 0.4618, 0.2952, 0.9549], ["Al", 0.4595, 0.4474, 0.7965], ["O", 0.7396, 0.8982, 0.5965], ["Al", 0.2513, 0.1633, 0.6292], ["O", 0.123, 0.0702, 0.7155], ["O", 0.0051, 0.3397, 0.9012], ["O", 0.6086, 0.4173, 0.6781], ["Al", 0.8094, 0.93, 0.8854], ["Al", 0.5425, 0.659, 0.7509], ["Al", 0.6394, 0.7423, 0.6833], ["O", 0.4397, 0.3082, 0.883], ["O", 0.4714, 0.7099, 0.9523], ["O", 0.2908, 0.6762, 0.872], ["O", 0.3067, 0.8623, 0.8182], ["O", 0.0461, 0.6583, 0.8741], ["Al", 0.8276, 0.6844, 0.9255], ["O", 0.6517, 0.6991, 0.6322], ["Al", 0.5603, 0.6713, 0.843], ["O", 0.3165, 0.1079, 0.9368], ["O", 0.6303, 0.1528, 0.4741], ["O", 0.8134, 0.5342, 0.6536], ["Al", 0.7362, 0.4976, 0.8731], ["Al", 0.823, 0.1889, 0.6455], ["O", 0.855, 0.7094, 0.5644], ["O", 0.9537, 0.9791, 0.8967], ["Al", 0.7083, 0.3556, 0.7998], ["Al", 0.1926, 0.1644, 0.7457], ["Al", 0.3418, 0.2542, 0.9217], ["Al", 0.9939, 0.8731, 0.7774], ["Al", 0.5797, 0.3844, 0.7258], ["Al", 0.2326, 0.2862, 0.5515], ["Al", 0.587, 0.168, 0.525], ["O", 0.5467, 0.3043, 0.5407], ["O", 0.0799, 0.7219, 0.5349], ["O", 0.3758, 0.1716, 0.8197], ["O", 0.4222, 0.5803, 0.6124], ["Al", 0.746, 0.9499, 0.6473], ["O", 0.6686, 0.3742, 0.8918], ["O", 0.1151, 0.3544, 0.5663], ["Al", 0.1448, 0.8364, 0.5674], ["Al", 0.0006, 0.9996, 0.947], ["O", 0.0106, 0.6868, 0.664], ["Al", 0.952, 0.9101, 0.5173], ["O", 0.9087, 0.243, 0.6863], ["O", 0.5195, 0.5151, 0.5105], ["O", 0.342, 0.3906, 0.5564], ["O", 0.3253, 0.9021, 0.7048], ["O", 0.3308, 0.1101, 0.744], ["O", 0.0048, 0.5422, 0.5972], ["Al", 0.9438, 0.7486, 0.8459], ["Al", 0.0642, 0.2966, 0.6845], ["O", 0.7575, 0.1126, 0.7487], ["Al", 0.9979, 0.1692, 0.7997], ["O", 0.352, 0.8595, 0.9888], ["Al", 0.5301, 0.3888, 0.9197], ["Al", 0.6753, 0.1033, 0.9239], ["Al", 0.9678, 0.8292, 0.6826], ["O", 0.7615, 0.2302, 0.8224], ["Al", 0.9535, 0.5544, 0.6482], ["Al", 0.73, 0.7486, 0.5872], ["O", 0.8822, 0.1063, 0.6055], ["Al", 0.5741, 0.6145, 0.9323], ["O", 0.2496, 0.3669, 0.9427], ["O", 0.5706, 0.1215, 0.8024], ["O", 0.8597, 0.0103, 0.5377], ["O", 0.9921, 0.1551, 0.853], ["Al", 0.6574, 0.5633, 0.5211], ["Al", 0.2374, 0.1663, 0.8385], ["Al", 0.9521, 0.1973, 0.9009], ["O", 0.6002, 0.158, 0.8827], ["O", 0.6148, 0.7087, 0.7965], ["O", 0.9241, 0.855, 0.7304], ["O", 0.1398, 0.2502, 0.641], ["O", 0.5269, 0.0577, 0.7232], ["Al", 0.2411, 0.0035, 0.9097], ["O", 0.0796, 0.5076, 0.939], ["O", 0.9564, 0.5236, 0.5133], ["Al", 0.8906, 0.9561, 0.5925], ["O", 0.4709, 0.0767, 0.5239], ["Al", 0.8752, 0.3959, 0.515], ["Al", 0.1534, 0.7373, 0.6525], ["O", 0.0105, 0.9003, 0.5685], ["O", 0.6284, 0.6643, 0.5597], ["O", 0.3548, 0.4532, 0.6923]]}, "definitions": "The barrier for holes is the channel's valence edge less the insulator's, and that for electrons is the insulator's conduction edge less the channel's. By our own rule, the glass's valence edge passes over one filled level for every 20 anions, which in oxides usually puts it 0.2 to 0.7 eV under the highest, and with nitrogen can put it further. Its conduction edge passes over up to as many empty levels that are spread over fewer than ten atoms.", "run_times": ["r²SCAN and HSE06 on the channel's crystal in our DFT code (8 atoms): 28 s on 16 vCPUs (AMD EPYC).", "melt, quench and vibrations of the glass with PET-MAD, 6 runs (125 atoms): 1,840 to 2,189 s each on 4 vCPUs (Intel Xeon).", "r²SCAN relaxation of the glass in our DFT code, 6 runs (125 atoms): 111 to 282 s each on 16 vCPUs (AMD EPYC, Intel Xeon).", "levels of the glass in our DFT code, once with HSE06 and twice with dielectric-dependent PBE0, 6 runs (125 atoms): 141 to 354 s each on 16 vCPUs (AMD EPYC, Intel Xeon).", "melt and quench of the insulator on the channel with PET-MAD, 10 runs (270 atoms): 1,100 to 2,019 s each on 16 vCPUs (AMD EPYC, Intel Xeon).", "r²SCAN relaxation of the stack in our DFT code, 10 runs (270 atoms): 130 to 333 s each on 16 vCPUs (AMD EPYC, Intel Xeon)."]}